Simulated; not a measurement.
{"formula": "Y2FeCoGe4", "space_group": "Amm2", "property": "magnetic moments under pressure", "method": {"name": "r²SCAN, from cells of slightly less and more volume with the shape and atoms relaxed, at 0 K", "program": "dft", "known_error": "In our tests of r²SCAN on three strongly magnetic metals, the net moment's fall with pressure was within 12% of the measured one in two of them, but three times too small in YFe₂, and in 29 crystals whose d ln m/d ln V was 1 or more, another meta-GGA found no magnetic order in half, and typically differed by a factor of two in the rest."}, "notes": ["The remaining notes are on the crystal's structure and ground state.", "r²SCAN puts the magnetic metals Cr, Fe and Co too low in energy beside many of their compounds, so one that has been made can seem unstable, most of all where that element is among its competing phases.", "r²SCAN can give a metal moments that are too large, or that the real one lacks, and can choose the wrong order."], "caution": "Some of these results are doubtful; see the notes after them.", "structure": {"cell": {"a": 4.162, "b": 4.196, "c": 16.462}, "sites": [["Y", "2a", 0, 0, 0], ["Y", "2b", 0.5, 0, 0.2156], ["Fe", "2a", 0, 0, 0.7905], ["Co", "2b", 0.5, 0, 0.4259], ["Ge", "2a", 0, 0, 0.3609], ["Ge", "2a", 0, 0, 0.6511], ["Ge", "2b", 0.5, 0, 0.5618], ["Ge", "2b", 0.5, 0, 0.8613]], "relaxed_in": "r²SCAN", "starting_structure": "a calculated one from the Open Quantum Materials Database"}, "values": {"log_moment_slope_with_log_volume": 1.56, "hydrostatic_bulk_modulus_GPa": 101}, "ground_state": {"method": "r²SCAN", "program": "dft", "energy_above_hull_meV_per_atom": 78, "magnetic_order": "antiferromagnetic"}, "notes_on_the_results": {"notes": ["With 2% less and more volume (steps of 0.02 in ln V), and the shape and atoms relaxed, in the same magnetic order, the pressure changes by +2.11 and −1.93 GPa, which is a bulk modulus of 101 GPa. Each 1% of volume changes a by 0.37%, b by 0.40% and c by 0.23%.", "The integral of the spin density's size, which is 0.35 μB per atom, changes by −3.20% when squeezed and by +3.03% when stretched, so d ln m/d ln V is 1.56.", "A small strain leads to a lower energy, so the structure may be unstable, and these results are for it with its symmetry kept."]}, "run_times": {"this_property": ["r²SCAN relaxation in a fixed cell, 8 runs (16 atoms, 288 k-points, spin-polarised): from 45 s to 2.3 min (both of those: 2 steps) on 16 vCPUs, summing to 11 min."]}}